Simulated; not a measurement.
{"formula": "RuO2", "space_group": "Pa-3", "property": "relaxed structure and ground state", "method": {"name": "rVV10", "program": "VASP 6.6.1", "in_general": "The crystal is relaxed with density functional theory in VASP, a plane-wave PAW code, using rVV10, a nonlocal van der Waals functional, with spin. DFT starts from a learned potential's guess (PET-MAD or PET-OMat) where that lies near the starting structure, and from the starting structure too where the guess goes far. A few collinear magnetic orders are tried wherever a moment survives, and the relaxation keeps the starting symmetry unless such an order lowers it. All this is at 0 K, for perfectly ordered crystals, without zero-point energy, spin–orbit coupling or a Hubbard U. VASP gives the energies, forces and stresses, and our own optimiser moves the atoms and the cell, with the stress corrected for the finite cutoff."}, "values": {"volume_Å3_per_atom": 9.89, "density_g_per_cm3": 7.45, "formation_energy_eV_per_atom": -1.198, "band_gap_eV": 0.0, "magnetic_order": "none"}, "structure": {"cell": {"a": 4.914}, "sites": [["Ru", "4a", 0, 0, 0], ["O", "8c", 0.3515, 0.3515, 0.3515]], "relaxed_in": "rVV10", "starting_structure": "a calculated one from the Materials Project", "before_relaxation": {"space_group": "Pa-3", "cell": {"a": 4.842}, "sites": [["Ru", "4a", 0, 0, 0], ["O", "8c", 0.3509, 0.3509, 0.3509]]}}, "notes_on_the_results": {"notes": ["Relaxed RuO₂: space group Pa-3, 12 atoms in the primitive cell, 9.89 Å³ per atom, 7.45 g/cm³", "Neighbours: Ru has 6 O at 2.01 Å [RuO₆ octahedron, angles 82 to 98°]. O has 3 Ru at 2.01 Å. The shortest Ru–Ru distance is 3.47 Å.", "Formation energy: −1.198 eV per atom, from hcp Ru (space group P6_3/mmc) and O₂ molecules.", "Magnetism: no moments. No lower state came from starting with parallel or opposed spins.", "Band gap (rVV10): none, so it is a metal. The density of states at the Fermi level, averaged over about 0.1 eV, is 0.49 per eV per atom."]}, "run_times": {"this_calculation": ["VASP, rVV10 single point, 6 runs (12 atoms): from 31 s (108 k-points, light settings) to 1.9 min (108 k-points, spin-polarised, light settings) on 16 vCPUs, summing to 6.1 min.", "VASP, rVV10 single point, 3 runs (24 atoms, spin-polarised, light settings): from 2.8 min to 3.6 min (both of those: 64 k-points) on 32 vCPUs (AMD EPYC), summing to 9.6 min.", "The learned potential PET-OMat, finite-difference Hessian to precondition DFT's relaxation (12 atoms): 12 s on 4 vCPUs (Intel Xeon).", "VASP, rVV10 relaxation (12 atoms, 250 k-points, 3 steps): 1.8 min on 16 vCPUs (Intel Xeon).", "VASP, rVV10 single point with band energies (12 atoms, 432 k-points, bands at 69 k-points): 1.8 min on 16 vCPUs (AMD EPYC).", "Together these used 7.7 vCPU-hours."]}}